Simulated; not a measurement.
{"formula": "Tl2CeS3", "space_group": "C2/m", "property": "band gap", "method": {"name": "HSE06, without phonons or spin–orbit coupling, but for the values that name the coupling", "program": "dft", "known_error": "In our three tests on gaps that end in an empty f level, HSE06 without spin–orbit coupling lay 0 to 1.1 eV above the measured optical gap."}, "notes": ["HSE06's band edges were sought on its k-mesh, at points where the ground state's bands lie at or near their edges, and where its own levels pointed to a narrower gap. So a place that symmetry doesn't fix is usually taken from those bands, and is only rough.", "The change that spin–orbit coupling makes to the gap is from HSE06 made self-consistent with it.", "Coordinates of k are in the reciprocal axes of the conventional cell.", "The remaining notes are on the crystal's structure and ground state.", "r²SCAN leaves the 4f electron of trivalent Ce at the Fermi level, which can make an insulator a metal. A partly filled 4f shell has several states in r²SCAN, and a calculation can end in one that is up to 0.1 eV per atom above the lowest."], "caution": "The crystal's structure or ground state is in some doubt; see the notes after the results.", "values": {"band_gap_eV": 1.16, "gap_type": "indirect", "valence_top_at": "near k = (0, 0.51, 0)", "conduction_bottom_at": "zone-boundary point k = (0, 0, 0.5)", "least_direct_gap_eV": 1.21, "least_direct_gap_at": "near k = (0, 0.51, 0)", "band_gap_with_spin_orbit_eV": 1.04, "least_direct_gap_with_spin_orbit_eV": 1.08}, "structure": {"cell": {"a": 7.326, "b": 12.382, "c": 7.62, "beta": 107.42}, "sites": [["Tl", "2a", 0, 0, 0], ["Tl", "2d", 0, 0.5, 0.5], ["Tl", "4g", 0, 0.3487, 0], ["Ce", "4h", 0, 0.1692, 0.5], ["S", "4i", 0.191, 0, 0.6973], ["S", "8j", 0.2371, 0.1892, 0.2817]], "relaxed_in": "r²SCAN+rVV10", "starting_structure": "a calculated one from the Alexandria database"}, "ground_state": {"method": "r²SCAN+rVV10", "program": "dft", "energy_above_hull_meV_per_atom": 25, "band_gap_eV": 0.54, "band_gap_with_spin_orbit_eV": 0.46, "magnetic_order": "none"}, "notes_on_the_results": {"notes": ["The coupling changes the ground state's gap by at most a third, and on average narrows its direct gaps by under a third of the least one, so the bands are taken not to be inverted by it.", "The remaining notes are on the crystal's structure and ground state.", "Its Ce comes out tetravalent, with no moment, which is doubtful in a compound without N, O, F or Cl: in our tests Ce was trivalent in all 30 such compounds that had a gap and a measured structure, though most of their formulas ask for that. So the real crystal, if it exists, may have moments on Ce, and then a narrower gap or none, whatever the method's usual error."]}, "run_times": {"this_property": ["HSE06 single point with band energies, 3 runs (12 atoms): from 1.9 min (45 k-points, bands at 7 k-points) to 3.5 min (30 k-points, bands at 6 k-points) on 16 vCPUs, summing to 7.9 min.", "HSE06+SOC single point with band energies (12 atoms, 30 k-points, bands at 1 k-point): 8.1 min on 32 vCPUs (Intel Xeon).", "Together these used 6.5 vCPU-hours."]}}